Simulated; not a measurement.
{"formula": "BaCd2Ti2O7", "space_group": "Imm2", "property": "effective masses", "method": {"name": "r²SCAN without spin–orbit coupling or phonons, as the bare bands' conductivity masses, averaged over each edge's carriers at 300 K", "program": "The DFT code and BoltzTraP2 26.3.1", "known_error": "We have no test on bands as narrow as its holes', whose masses depend strongly on the functional, and whose real carriers often hop as small polarons, while in our tests the electrons' masses of 12 semiconductors were 8% off HSE06's."}, "notes": ["A carrier's mass is the harmonic mean over directions.", "The distance to the next band is the least at one k-point, among the states within 0.1 eV of the edge.", "Values are capped at 50 mₑ. A heavier mass is only rough, and the interpolation's noise can make it far too light.", "Coordinates of k are in the reciprocal axes of the conventional cell.", "The remaining notes are on the crystal's structure and ground state.", "The gap in r²SCAN is typically 20 to 30% too narrow, by our tests."], "structure": {"cell": {"a": 3.827, "b": 16.89, "c": 5.297}, "sites": [["Ba", "2a", 0, 0, 0], ["Cd", "4d", 0, 0.2743, 0.4619], ["Ti", "4d", 0, 0.3935, 0.9762], ["O", "2b", 0, 0.5, 0.8551], ["O", "4d", 0, 0.1117, 0.3968], ["O", "4d", 0, 0.2795, 0.8826], ["O", "4d", 0, 0.3975, 0.3132]], "relaxed_in": "r²SCAN", "starting_structure": "a calculated one from the Alexandria database"}, "values": {"electron_mass_mₑ": 0.77, "electron_masses_by_direction_mₑ": {"along c": 0.63, "along a": 0.72, "along b": 1.1}, "electron_density_of_states_mass_mₑ": 0.74, "effective_density_of_conduction_states_at_300_K_per_cm3": 1.6e+19, "conduction_bottom_at": "Γ", "distance_to_the_next_conduction_band_eV": 0.5, "hole_mass_mₑ": 5.2, "hole_masses_by_direction_mₑ": {"along a": 1.8, "along b": 41, "along c": "over 50"}, "hole_density_of_states_mass_mₑ": 12, "effective_density_of_valence_states_at_300_K_per_cm3": 1.1e+21, "valence_top_at": "near k = (0.47, 0.08, 0.02)", "distance_to_the_next_valence_band_eV": 0.63}, "ground_state": {"method": "r²SCAN", "program": "dft", "energy_above_hull_meV_per_atom": 64, "magnetic_order": "none"}, "notes_on_the_results": {"notes": ["Holes, whose edge lies at a point near k = (0.47, 0.08, 0.02): 1.81 mₑ along a, 41.4 along b and 310 along c, with a harmonic mean of 5.18. Their density-of-states mass, with all bands and valleys, is 12.4 mₑ. At the edge's own wavevector, the next band lies 0.81 eV lower. Among the states within 0.1 eV of the edge, that vertical distance falls to about 0.63 eV."]}, "run_times": {"this_property": ["r²SCAN single point with band energies, 2 runs (12 atoms, 64 k-points): 15 s (bands at 1 k-point) and 34 s (bands at 65 k-points) on 4 vCPUs (Intel Xeon).", "r²SCAN single point with band energies, 4 runs (12 atoms, 64 k-points): from 16 s (bands at 107 k-points) to 37 s (bands at 320 k-points) on 16 vCPUs (Intel Xeon), summing to 2.0 min.", "BoltzTraP2, band interpolation and Boltzmann transport (12 atoms, 2 bands, 397 irreducible k-points): 7 s on 4 vCPUs (AMD EPYC).", "Together these used 35 vCPU-minutes."]}}